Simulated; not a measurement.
{"formula": "BaScPd2Ga2", "space_group": "P-3m1", "property": "surface energy and work function", "of": {"face": "(0 0 0 1)", "termination": "half a plane of Ba, with PdGa at 2.48 Å beneath it as cut"}, "method": {"name": "r²SCAN on a slab", "program": "dft", "known_error": "In our r²SCAN tests, work functions were 0.2 eV too low on average and up to 0.7 (37 faces of 16 crystals), and five elements' mean surface energies within 21% of measurement; compounds' are untested."}, "notes": ["The surface stress is rough: in our test on one face of a metal, it went from 0.8 to 1.9 N/m with the mesh and the thickness.", "The cut leaves half of one plane on each side, and a face that ends in a whole plane can have very different values.", "The cut breaks 17.3 Ba–Ga (3.57 Å), 17.3 Ba–Pd (3.60 Å) and 5.8 Ba–Sc (3.84 Å) bonds per nm², for the two new faces together.", "The slab is bare and stoichiometric. A learned potential (PET-OMat) chose its cut and starting positions, from which r²SCAN relaxed it. A reconstruction may have been missed, and no other thickness was tried."], "structure": {"cell": {"a": 4.471, "c": 7.681}, "sites": [["Ba", "1a", 0, 0, 0], ["Sc", "1b", 0, 0, 0.5], ["Pd", "2d", "1/3", "2/3", 0.3257], ["Ga", "2d", "1/3", "2/3", 0.6796]], "relaxed_in": "r²SCAN", "starting_structure": "a calculated one from the Alexandria database", "slab": {"atoms": 24, "thickness_A": 15.4, "surface_cell": {"a": 4.47, "b": 7.74, "gamma": 90.0}}}, "values": {"surface_energy_J_per_m2": 0.8, "work_function_eV": 1.66, "tensile_surface_stress_averaged_over_directions_N_per_m": 0.4, "outer_atoms_move_out_from_slab_middle_A": {"Ba": -0.36}}, "ground_state": {"method": "r²SCAN", "program": "dft", "energy_above_hull_meV_per_atom": 5, "magnetic_order": "none"}, "run_times": {"this_property": ["The learned potential PET-OMat, first guess at the structure, which DFT may not use (6 atoms): 8 s on 4 vCPUs (AMD EPYC).", "The learned potential PET-OMat, screening and relaxations of candidate slabs, 3 runs (at most 112 atoms): from 45 s (1 face) to 3.0 min (12 faces) on 16 vCPUs, summing to 4.6 min.", "r²SCAN relaxation in a fixed cell, 4 runs (cell with vacuum): from 23 s (24 atoms, 45 k-points, 5 steps) to 3.3 min (30 atoms, 45 k-points, 5 steps) on 16 vCPUs, summing to 6.7 min.", "r²SCAN single point, 6 runs: from 22 s (24 atoms, 91 k-points, cell with vacuum) to 4.2 min (60 atoms, 52 k-points, cell with vacuum) on 16 vCPUs, summing to 11 min.", "r²SCAN single point, 2 runs (6 atoms): 2.8 min (1,729 k-points) and 2.8 min (1,768 k-points) on 4 vCPUs (Intel Xeon).", "Together these used 6.4 vCPU-hours.", "These runs were for 4 cuts of its faces together."]}}